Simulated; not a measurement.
{"material": "Pb(001) on TaN-ended TaN(11−21) (ε-TaN structure)", "family": "metal films on conducting carbides and nitrides", "design": {"metal": "Pb(001)", "substrate": "epsilon-TaN(11-21):TaN"}, "interface": "Pb(001) on TaN-ended TaN(11−21) (ε-TaN structure)", "metal_structure": "fcc", "model": "A clean film on a clean face, at 0 K. It is strained to a common cell with at least six of its atoms to a layer, and never to a smaller one or a multiple of that, even where the two lattices match, so it usually meets the face at many different sites. The work of adhesion is the work to part them, or twice the metal's surface energy if that is less. The contact angle follows from it by the Young–Dupré equation.", "method": "r²SCAN+rVV10 with PAW at 450 eV, in the DFT code. The learned potential PET-MAD searched for the face's reconstruction and the film's placing, and DFT relaxed the lowest that it found, with the ceramic's lower half held and the film's outer layers rigid. There is no dipole correction. Each material's crystal and surface energy, and an insulator's band edges, were calculated once beforehand, and aren't among this design's timed runs.", "check_against_measurements": {"summary": "The work of adhesion was compared with published wetting, mostly read at second hand (Samsonov 1980, Xiao 1996, Nicholas 1998, Frage 2002, and others). Nearly all is of liquid drops, whose works were divided by 0.78, the median ratio of the liquids' measured tensions to the calculated surface energies. Only six pairs on these crystals were scored, too few for a verdict. Changes between Ag, Cu, Co and Ni on TiN were 0.89 J/m² off, against 1.68 for predicting none. The one change of substrate was 2.7 J/m² off, against a single doubtful angle for Co on ZrN, so the least change is supported only for a change of metal. On TiN and TiC, Ag, Cu, Co and Sn came out 0.5 to 1.2 J/m² too high. Pairs that reacted in the laboratory or were disputed were left out, though some are allowed here, such as Co on TiC. The angle was not scored, and the height is unchecked. Those six are all on the rock salt structure. Two that were found later, Cu on Mo₂C and Ag on Ti₂SnC, were missed by 0.1 and 0.2 J/m². The second was calculated to wet fully, so its value is just twice silver's surface energy. The other structures are unchecked, as are films of Sb, Bi and compounds.", "properties": {"work of adhesion": {"bar": "missed, with an error in a change of 1.30 J/m² where at most 0.45 was allowed, on 4 independent changes where 8 were needed", "least_change_taken_as_resolved": "1.5 J/m²"}}}, "warnings": ["This face's ending names its highest atoms, or an ionic crystal's highest cation, which needn't make up its whole outer plane."], "caution": "Some of these results are doubtful; see the notes after them.", "work_of_adhesion_J_per_m2": 0.93, "work_to_part_J_per_m2": 1.55, "work_to_part_before_sides_relax_J_per_m2": 2.05, "work_to_part_by_PET_MAD_J_per_m2": 1.1, "given_back_as_sides_relax_J_per_m2": {"film": 0.33, "ceramic": 0.17}, "contact_angle_degrees": 0, "metal_surface_energy_J_per_m2": 0.47, "ceramic_surface_energy_mean_of_both_faces_J_per_m2": 3.29, "first_layer_above_highest_ceramic_atom_angstrom": 2.38, "first_layer_to_nearest_ceramic_atom": {"Pb–Ta": {"least_angstrom": 2.95, "mean_angstrom": 3.06, "film_atoms": 9, "film_atoms_near_the_least": 9, "near_means_within_angstrom": 0.35}, "Pb–N": {"least_angstrom": 2.56, "mean_angstrom": 3.12, "film_atoms": 9, "film_atoms_near_the_least": 3, "near_means_within_angstrom": 0.35}}, "in_the_top_angstrom_of_a_cell_of_the_bare_face": "3 N and 3 Ta", "area_angstrom2": 105.0, "film_principal_strains": [0.0092, -0.0579], "angle_as_laid_between_film_shortest_in_plane_bond_and_face_shortest_repeat_degrees": 10.9, "k_mesh": [4, 2, 1], "crystals": ["TaN is indexed in P-62m, with a = 5.189 Å, c = 2.904 Å, as DFT relaxed it. It started from the Crystallography Open Database's entry 2106407, which PET-MAD relaxed first."], "structure_relaxed_by_PET_MAD": {"cell_angstrom": [[5.101, 5.886, 0.0], [-7.638, 11.772, 0.0], [0.0, 0.0, 30.455]], "elements": ["Ta", "Ta", "Ta", "N", "N", "N", "N", "N", "N", "N", "N", "N", "Ta", "Ta", "Ta", "Ta", "Ta", "Ta", "Ta", "Ta", "Ta", "N", "N", "N", "N", "N", "N", "N", "N", "N", "Ta", "Ta", "Ta", "Ta", "Ta", "Ta", "Ta", "Ta", "Ta", "N", "N", "N", "N", "N", "N", "N", "N", "N", "Ta", "Ta", "Ta", "Ta", "Ta", "Ta", "Ta", "Ta", "Ta", "N", "N", "N", "N", "N", "N", "N", "N", "N", "Ta", "Ta", "Ta", "Ta", "Ta", "Ta", "Ta", "Ta", "Ta", "N", "N", "N", "N", "N", "N", "N", "N", "N", "Ta", "Ta", "Ta", "Ta", "Ta", "Ta", "Pb", "Pb", "Pb", "Pb", "Pb", "Pb", "Pb", "Pb", "Pb", "Pb", "Pb", "Pb", "Pb", "Pb", "Pb", "Pb", "Pb", "Pb", "Pb", "Pb", "Pb", "Pb", "Pb", "Pb", "Pb", "Pb", "Pb", "Pb", "Pb", "Pb", "Pb", "Pb", "Pb", "Pb", "Pb", "Pb"], "positions_angstrom": [[-3.459, 16.235, 6.257], [-1.768, 4.462, 6.257], [-2.614, 10.348, 6.257], [1.261, 1.68, 6.33], [0.416, 7.566, 6.33], [-0.43, 13.452, 6.33], [-1.729, 2.735, 5.5], [-2.574, 8.621, 5.5], [-3.42, 14.507, 5.5], [-3.969, 11.834, 6.574], [2.823, 5.948, 6.574], [-3.124, 5.948, 6.574], [-2.429, 13.429, 6.729], [-0.738, 1.657, 6.729], [-1.584, 7.543, 6.729], [0.792, 5.702, 6.825], [-0.053, 11.588, 6.825], [-6.0, 11.588, 6.825], [2.24, 2.652, 7.735], [1.394, 8.538, 7.735], [-4.552, 8.538, 7.735], [-2.579, 17.582, 8.11], [-0.888, 5.81, 8.11], [-1.734, 11.696, 8.11], [-3.62, 13.741, 8.535], [3.172, 7.854, 8.535], [-2.775, 7.854, 8.535], [1.384, 4.321, 8.486], [0.539, 10.207, 8.486], [-5.408, 10.207, 8.486], [-2.37, 15.555, 8.735], [-0.678, 3.783, 8.735], [-1.524, 9.669, 8.735], [3.004, 5.746, 8.731], [-2.943, 5.746, 8.731], [-3.788, 11.632, 8.731], [0.846, 0.976, 9.685], [0.0, 6.862, 9.685], [-0.846, 12.748, 9.685], [3.657, 4.226, 10.141], [-2.288, 4.227, 10.141], [-3.136, 10.112, 10.14], [-5.034, 12.129, 10.455], [1.765, 6.245, 10.45], [0.916, 12.132, 10.458], [-0.008, 2.616, 10.465], [-0.853, 8.507, 10.463], [-1.702, 14.388, 10.456], [1.578, 4.084, 10.666], [0.735, 9.975, 10.667], [-5.218, 9.971, 10.663], [-3.818, 13.909, 10.67], [2.981, 8.023, 10.672], [-2.968, 8.024, 10.672], [-3.109, 17.002, 11.671], [-1.414, 5.233, 11.67], [-2.267, 11.102, 11.685], [-5.368, 14.388, 12.138], [1.428, 8.504, 12.125], [-4.526, 8.504, 12.12], [0.375, 4.575, 12.369], [-0.461, 10.454, 12.391], [-6.427, 10.456, 12.375], [-3.173, 12.785, 12.362], [3.634, 6.899, 12.391], [-2.315, 6.91, 12.395], [0.157, 2.424, 12.62], [-0.69, 8.323, 12.61], [-1.529, 14.189, 12.607], [-5.258, 12.262, 12.617], [1.549, 6.384, 12.604], [0.689, 12.278, 12.621], [-4.482, 15.428, 13.672], [2.336, 9.54, 13.645], [-3.629, 9.554, 13.629], [0.746, 0.853, 14.008], [-0.087, 6.763, 13.961], [-0.935, 12.64, 13.956], [-2.701, 14.697, 14.316], [-1.011, 2.954, 14.332], [-1.871, 8.85, 14.33], [2.198, 5.323, 14.351], [1.4, 11.2, 14.332], [-4.577, 11.169, 14.344], [0.145, 4.707, 14.47], [-0.727, 10.622, 14.493], [-6.669, 10.589, 14.494], [-2.972, 12.568, 14.456], [3.795, 6.689, 14.524], [-2.112, 6.657, 14.5], [-0.549, 5.168, 17.31], [-1.188, 1.774, 17.432], [3.946, 4.498, 16.867], [-2.473, 8.421, 16.998], [-4.117, 5.436, 17.034], [0.882, 7.951, 15.936], [-5.733, 13.731, 15.979], [-5.633, 9.372, 16.996], [-2.268, 12.11, 17.281], [1.73, 6.218, 19.67], [0.976, 2.967, 19.721], [0.031, -0.238, 19.779], [-1.069, 10.145, 19.749], [-1.628, 6.821, 19.842], [-2.82, 3.635, 19.548], [-3.406, 14.21, 19.677], [-4.36, 10.959, 19.575], [-5.073, 7.537, 19.597], [-0.468, 4.926, 22.478], [-1.32, 1.656, 22.478], [2.929, 4.272, 22.478], [-3.014, 8.85, 22.478], [-3.866, 5.58, 22.478], [0.383, 8.196, 22.478], [-5.56, 12.774, 22.478], [-6.412, 9.504, 22.478], [-2.163, 12.12, 22.478], [1.656, 6.234, 24.955], [0.804, 2.964, 24.955], [-0.047, -0.306, 24.955], [-0.89, 10.158, 24.955], [-1.741, 6.888, 24.955], [-2.593, 3.618, 24.955], [-3.436, 14.082, 24.955], [-4.287, 10.812, 24.955], [-5.139, 7.542, 24.955]]}, "structure_relaxed_by_DFT": {"cell_angstrom": [[5.101, 5.886, 0.0], [-7.638, 11.772, 0.0], [0.0, 0.0, 30.455]], "elements": ["Ta", "Ta", "Ta", "N", "N", "N", "N", "N", "N", "N", "N", "N", "Ta", "Ta", "Ta", "Ta", "Ta", "Ta", "Ta", "Ta", "Ta", "N", "N", "N", "N", "N", "N", "N", "N", "N", "Ta", "Ta", "Ta", "Ta", "Ta", "Ta", "Ta", "Ta", "Ta", "N", "N", "N", "N", "N", "N", "N", "N", "N", "Ta", "Ta", "Ta", "Ta", "Ta", "Ta", "Ta", "Ta", "Ta", "N", "N", "N", "N", "N", "N", "N", "N", "N", "Ta", "Ta", "Ta", "Ta", "Ta", "Ta", "Ta", "Ta", "Ta", "N", "N", "N", "N", "N", "N", "N", "N", "N", "Ta", "Ta", "Ta", "Ta", "Ta", "Ta", "Pb", "Pb", "Pb", "Pb", "Pb", "Pb", "Pb", "Pb", "Pb", "Pb", "Pb", "Pb", "Pb", "Pb", "Pb", "Pb", "Pb", "Pb", "Pb", "Pb", "Pb", "Pb", "Pb", "Pb", "Pb", "Pb", "Pb", "Pb", "Pb", "Pb", "Pb", "Pb", "Pb", "Pb", "Pb", "Pb"], "positions_angstrom": [[-3.459, 16.235, 6.257], [-1.768, 4.462, 6.257], [-2.614, 10.348, 6.257], [1.261, 1.68, 6.33], [0.416, 7.566, 6.33], [-0.43, 13.452, 6.33], [-1.729, 2.735, 5.5], [-2.574, 8.621, 5.5], [-3.42, 14.507, 5.5], [-3.969, 11.834, 6.574], [2.823, 5.948, 6.574], [-3.124, 5.948, 6.574], [-2.429, 13.429, 6.729], [-0.738, 1.657, 6.729], [-1.584, 7.543, 6.729], [0.792, 5.702, 6.825], [-0.053, 11.588, 6.825], [-6.0, 11.588, 6.825], [2.24, 2.652, 7.735], [1.394, 8.538, 7.735], [-4.552, 8.538, 7.735], [-2.579, 17.582, 8.11], [-0.888, 5.81, 8.11], [-1.734, 11.696, 8.11], [-3.62, 13.741, 8.535], [3.172, 7.854, 8.535], [-2.775, 7.854, 8.535], [1.384, 4.321, 8.486], [0.539, 10.207, 8.486], [-5.408, 10.207, 8.486], [-2.37, 15.555, 8.735], [-0.678, 3.783, 8.735], [-1.524, 9.669, 8.735], [3.004, 5.746, 8.731], [-2.943, 5.746, 8.731], [-3.788, 11.632, 8.731], [0.846, 0.976, 9.685], [0.0, 6.862, 9.685], [-0.846, 12.748, 9.685], [3.65, 4.215, 10.112], [-2.298, 4.218, 10.109], [-3.147, 10.1, 10.105], [-5.027, 12.117, 10.455], [1.773, 6.23, 10.447], [0.924, 12.12, 10.454], [-0.02, 2.62, 10.472], [-0.867, 8.512, 10.468], [-1.713, 14.394, 10.467], [1.578, 4.074, 10.656], [0.728, 9.969, 10.66], [-5.22, 9.964, 10.661], [-3.827, 13.899, 10.663], [2.968, 8.019, 10.664], [-2.982, 8.018, 10.664], [-3.103, 17.008, 11.64], [-1.403, 5.24, 11.628], [-2.256, 11.11, 11.636], [-5.389, 14.355, 12.107], [1.398, 8.473, 12.093], [-4.543, 8.475, 12.102], [0.383, 4.564, 12.348], [-0.462, 10.453, 12.373], [-6.422, 10.452, 12.368], [-3.17, 12.787, 12.352], [3.624, 6.913, 12.366], [-2.317, 6.916, 12.366], [0.147, 2.424, 12.606], [-0.71, 8.323, 12.598], [-1.543, 14.192, 12.603], [-5.255, 12.248, 12.602], [1.543, 6.37, 12.582], [0.696, 12.26, 12.609], [-4.472, 15.427, 13.621], [2.335, 9.55, 13.583], [-3.622, 9.552, 13.586], [0.747, 0.86, 13.963], [-0.081, 6.767, 13.914], [-0.935, 12.642, 13.929], [-2.678, 14.723, 14.287], [-0.996, 2.986, 14.281], [-1.842, 8.88, 14.29], [2.212, 5.34, 14.29], [1.419, 11.217, 14.278], [-4.563, 11.196, 14.287], [0.131, 4.725, 14.455], [-0.725, 10.647, 14.487], [-6.67, 10.601, 14.476], [-2.965, 12.588, 14.446], [3.799, 6.692, 14.486], [-2.107, 6.668, 14.476], [-0.71, 5.33, 17.219], [-1.003, 1.874, 17.341], [3.754, 4.587, 16.895], [-2.696, 8.261, 17.043], [-4.326, 5.324, 17.096], [0.948, 7.977, 15.921], [-5.679, 13.774, 15.942], [-5.899, 9.321, 17.075], [-2.437, 11.818, 17.242], [1.699, 6.206, 19.422], [1.033, 2.968, 19.765], [-0.027, -0.236, 19.687], [-1.021, 10.126, 19.728], [-1.665, 6.833, 19.826], [-2.844, 3.571, 19.396], [-3.331, 14.177, 19.558], [-4.414, 10.864, 19.61], [-5.047, 7.493, 19.495], [-0.43, 4.916, 22.331], [-1.281, 1.646, 22.331], [2.968, 4.262, 22.331], [-2.976, 8.84, 22.331], [-3.827, 5.57, 22.331], [0.422, 8.187, 22.331], [-5.521, 12.764, 22.331], [-6.373, 9.494, 22.331], [-2.124, 12.11, 22.331], [1.695, 6.224, 24.808], [0.843, 2.954, 24.808], [-0.008, -0.316, 24.808], [-0.851, 10.148, 24.808], [-1.703, 6.878, 24.808], [-2.554, 3.608, 24.808], [-3.397, 14.072, 24.808], [-4.248, 10.802, 24.808], [-5.1, 7.532, 24.808]]}, "work_of_adhesion_is_capped": "The calculated work to part is larger than the metal's own work of cohesion, so the work of adhesion is the latter. The work to part is the interface's, and a margin of under about 0.1 J/m² doesn't settle which would break first.", "notes_on_the_results": {"warnings": ["The first layer's atoms have moved sideways against one another by 0.6 Å in rms, so that layer has turned or rearranged under the rest of the film, and the results are for that structure. In PET-MAD this placing takes 1.10 J/m² to part, against a median of 1.10 for all 16.", "In every placing that PET-MAD tried, some atom left its layer, so this interface is not abrupt."]}, "run_times": ["search of a film's placings with PET-MAD (126 atoms): 71 s on 16 vCPUs (Intel Xeon).", "r²SCAN+rVV10 relaxation of a slab, 5 runs (36 to 126 atoms): 75 to 428 s each on 16 vCPUs (AMD EPYC, Intel Xeon)."]}